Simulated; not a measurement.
{"formula": "La2SnSe4", "space_group": "C2/m", "property": "dielectric response", "method": {"name": "r²SCAN perturbation theory for the field, and r²SCAN+rVV10 finite displacements for the vibrations, at 0 K", "program": "dft", "known_error": "In our tests against measurements, in r²SCAN, electronic permittivities of main-group and closed-shell compounds were typically 4% too high (65 crystals), and static ones over 40 were from 6 to 130% too high, the largest worst (8, mostly measured at room temperature)."}, "notes": ["In our tests on crystals that have gaps under 1.5 eV and no Pb or Bi, the electronic permittivity was up to 40% off.", "The indices and the reflectance, at normal incidence, hold well below the gap and above the vibrations, and the polarisability is by Clausius and Mossotti's relation. A single permittivity is a mean over directions, and the single index and the reflectance follow from the mean electronic permittivity. The principal indices are listed lowest first, and the birefringence is their spread.", "Tensors have x along a and y in the plane of a and b, and a Born tensor is that of the atom at its site's listed position, with a row for each direction of the field. An element's sites are numbered in the structure's order.", "The listed frequencies are harmonic, at Γ and transverse, with each degenerate set given once. Stability away from Γ wasn't calculated.", "The values leave out spin–orbit coupling.", "The remaining notes are on the crystal's structure and ground state.", "The gap in r²SCAN+rVV10 is typically 20 to 30% too narrow, by our tests."], "structure": {"cell": {"a": 15.11, "b": 4.352, "c": 7.679, "beta": 117.2}, "sites": [["La", "4i", 0.2826, 0, 0.2888], ["Sn", "2a", 0, 0, 0], ["Se", "4i", 0.1224, 0, 0.4307], ["Se", "4i", 0.3574, 0, 0.99]], "relaxed_in": "r²SCAN+rVV10", "starting_structure": "a calculated one from the Alexandria database"}, "values": {"static_permittivity": 60.0, "electronic_permittivity": 8.25, "ionic_permittivity": 51.7, "refractive_index": 2.87, "principal_refractive_indices": [2.716, 2.917, 2.98], "birefringence": 0.263, "reflectance_below_the_gap": 0.234, "electronic_polarisability_Å3_per_formula_unit": 37.9, "static_permittivity_tensor": [[28.4, 0, 12.1], [0, 123, 0], [12.1, 0, 28.8]], "electronic_permittivity_tensor": [[7.87, 0, 0.7], [0, 8.51, 0], [0.7, 0, 8.39]], "born_charges_e": [{"site": "La", "mean": 4.21, "tensor": [[3.62, 0, -0.39], [0, 4.39, 0], [-0.13, 0, 4.64]]}, {"site": "Sn", "mean": 4.14, "tensor": [[3.74, 0, 1.47], [0, 4.58, 0], [1.16, 0, 4.11]]}, {"site": "Se1", "mean": -2.86, "tensor": [[-1.7, 0, -0.57], [0, -2.64, 0], [-0.3, 0, -4.24]]}, {"site": "Se2", "mean": -3.42, "tensor": [[-3.78, 0, 0.23], [0, -4.04, 0], [-0.15, 0, -2.45]]}], "infrared_active_frequencies_cm-1": [21, 74, 76, 92, 98, 139, 139, 150, 153], "permittivity_that_each_adds": [32.6, 7.81, 0.69, 3.91, 1.65, 1.53, 2.28, 0.3, 0.9], "other_optical_frequencies_cm-1": [62, 64, 100, 119, 123, 126, 139, 165, 175], "highest_polar_longitudinal_frequency_cm-1": 216}, "ground_state": {"method": "r²SCAN+rVV10", "program": "dft", "energy_above_hull_meV_per_atom": 146, "magnetic_order": "none"}, "notes_on_the_results": {"notes": ["Of the 51.7 that the ions add to the mean permittivity, 32.6 comes from the vibration at 21 cm⁻¹ (kinetic energy 83% Sn) and 7.81 from that at 74 cm⁻¹ (56% Sn, 33% Se and 10% La). The polar vibrations' mean frequency, weighted by what each adds and taken over inverse squares, is 26 cm⁻¹.", "The lowest optical vibration's kinetic energy is 83% Sn, and the highest one's 51% La and 49% Se.", "The structure's symmetry forbids piezoelectricity.", "The remaining notes are on the crystal's structure and ground state.", "Another structure of this formula, one built by analogy in space group I-42d, lies 106 meV per atom below the crystal."]}, "run_times": {"this_property": ["r²SCAN+rVV10 finite-difference Γ-point phonons with their ground state (7 atoms, 72 k-points): 70 s on 16 vCPUs (Intel Xeon).", "r²SCAN DFPT permittivity and Born charges with their ground state (7 atoms, 72 k-points, further k-points of its own for the field's response): 40 s on 16 vCPUs (Intel Xeon).", "Together these used 29 vCPU-minutes."]}}